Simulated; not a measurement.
{"formula": "ZnGa2Se4", "space_group": "I-4", "property": "vacancy", "of": {"defect": "Se vacancy", "charge": 0}, "method": {"name": "r²SCAN supercell, relaxed in a fixed cell", "program": "dft", "known_error": "In 25 pure metals the vacancy's energy was 0.3 eV from the measured one on average and up to 1.1 eV off, and five vacancies other than O's in compounds with a gap were 0.2 to 1.1 eV too low; no alloy or metallic compound was checked, and of magnetic compounds only two oxides, whose O vacancies were 0.3 and 0.9 eV too high."}, "notes": ["It is in a supercell of 63 atoms that repeats every 10.9 Å.", "In the compound the chemical potential of Se is at most its element's, and wherever it is lower, the vacancy costs less by as much.", "Only the neutral defect was calculated, though in a crystal with a gap a charged one may cost less.", "The remaining notes are on the crystal's structure and ground state.", "The gap in r²SCAN is typically 20 to 30% too narrow, by our tests."], "structure": {"cell": {"a": 5.569, "c": 10.929}, "sites": [["Zn", "2a", 0, 0, 0], ["Ga", "2b", 0, 0, 0.5], ["Ga", "2c", 0, 0.5, 0.25], ["Se", "8g", 0.2362, 0.257, 0.6322]], "relaxed_in": "r²SCAN", "starting_structure": "a calculated one from the Materials Project"}, "values": {"formation_energy_with_its_atom_put_in_its_element_eV": 2.75, "the_same_with_no_atom_moved_eV": 3.66, "element_as": "trigonal Se (space group P3_121)", "change_of_net_moment_muB": 0.0}, "ground_state": {"method": "r²SCAN", "program": "dft", "energy_above_hull_meV_per_atom": 0, "magnetic_order": "none"}, "notes_on_the_results": {"notes": ["Relaxing moves the nearest atoms: 2 Ga by 0.44 Å inwards on average; 1 Zn by 0.59 Å outwards. The distances that shorten by 0.4 Å or more, to under 3.6 Å, are 1 Ga–Ga from 3.90 to 2.71 Å and 1 Ga–Zn from 3.94 to 3.53 Å.", "The crystal's gap in r²SCAN is 2.04 eV, and the vacancy leaves no level deep in it, and no free electrons or holes. Its filled levels lie in the valence band or near it, so any electrons that it frees lie that low, which doesn't rule out a deep donor.", "A learned potential (PET-OMat) gave DFT its first guess, and found no other low minimum by pushing the atoms around this vacancy. From the undistorted crystal, DFT reached the same energy."]}, "run_times": {"this_property": ["The learned potential PET-OMat, relaxations of a supercell with a vacancy (62 atoms, 1 defect position): 38 s on 16 vCPUs (Intel Xeon).", "r²SCAN relaxation in a fixed cell, 3 runs (4 k-points): from 56 s (62 atoms, 6 steps) to 74 s (63 atoms, 6 steps) on 16 vCPUs (Intel Xeon), summing to 3.2 min.", "r²SCAN single point, 6 runs (62 atoms): from 32 s (4 k-points) to 3.3 min (3×3×3 k-mesh) on 16 vCPUs (Intel Xeon), summing to 7.4 min.", "r²SCAN single point, 2 runs (7 atoms): 3 s (36 k-points) and 8 s (243 k-points) on 4 vCPUs.", "Together these used 3.0 vCPU-hours.", "Its runs, timed or not, include those on the perfect crystal, but not any shared ones behind its element's energy."]}}